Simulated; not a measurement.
{"formula": "Sc5ZrCo4", "space_group": "P4/mmm", "property": "Bader charges", "method": {"name": "r²SCAN, with Bader's analysis of the density", "program": "our DFT code", "known_error": "In our tests on over 100 crystals, our DFT code's and VASP's mean charges of an element differed by 0.01 e in the median, and by about 0.3 e at most, in perchlorates, where our DFT code's match a calculation with all the electrons."}, "notes": ["Sites are numbered by element in the order of the structure's list, and are given only where an element's atoms differ by 0.05 e or more.", "A Bader charge is not an oxidation state: in a salt it's usually smaller, and in an alloy it also counts how the atoms share the space.", "Our own script averages the atoms' charges, and gives any maximum of the density on a bond between two like atoms of a non-metal or metalloid to those atoms.", "Electrons between the atoms, as in an electride, count as an atom's unless the density has a maximum there.", "The remaining notes are on the crystal's structure and ground state.", "r²SCAN puts the magnetic metals Cr, Fe and Co too low in energy beside many of their compounds, so one that has been made can seem unstable, most of all where that element is among its competing phases.", "r²SCAN can give a metal moments that are too large, or that the real one lacks, and can choose the wrong order."], "structure": {"cell": {"a": 3.156, "c": 17.268}, "sites": [["Sc", "1a", 0, 0, 0], ["Sc", "2g", 0, 0, 0.1814], ["Sc", "2g", 0, 0, 0.3615], ["Zr", "1d", 0.5, 0.5, 0.5], ["Co", "2h", 0.5, 0.5, 0.0917], ["Co", "2h", 0.5, 0.5, 0.2752]], "relaxed_in": "r²SCAN", "starting_structure": "a calculated one from the Alexandria database"}, "values": {"mean_charges_e": {"Sc": 1.36, "Zr": -0.63, "Co": -1.55}, "charges_of_unlike_sites_e": {"Sc1": 1.43, "Sc2": 1.43, "Sc3": 1.27, "Co1": -1.45, "Co2": -1.65}, "mean_basin_volumes_Å3": {"Sc": 11.5, "Zr": 29.5, "Co": 21.3}}, "ground_state": {"method": "r²SCAN", "program": "our DFT code", "energy_above_hull_meV_per_atom": 35, "magnetic_order": "antiferromagnetic"}, "run_times": {"this_property": ["Our DFT code, r²SCAN single point with Bader charges (20 atoms, 242 k-points, spin-polarised): 56 s on 16 vCPUs (AMD EPYC)."]}}